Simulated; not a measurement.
{"material": "amorphous SiO₂/largely crystalline HfO₂ with an oxide layer of 75% La and 25% Nb", "family": "dipole layers between amorphous silica and largely crystalline hafnia", "design": {"dopant": "Nb", "codopant": "La", "share": 75}, "added_cations_1e14_per_cm2": {"La": 5.44, "Nb": 1.81}, "method": "Learned potentials made this structure. NEP89 quenched the two films, and PET-MAD relaxed them, and then, with every mass set to 25 u, melted the middle of the stack at 5000 K, held it at 3200 K for 4.5 ps, cooled it to 1400 K in 9 ps and then to 100 K, and relaxed it. r²SCAN at 500 eV (PAW, Γ point, dipole correction) then relaxed it for up to 12 steps, towards 0.12 eV/Å. Atoms tagged 0 stayed where the potentials put them, and those tagged 2 moved as one body. The undoped stacks' and crystalline oxides' values were calculated beforehand in the DFT code, with the same PAW files. A threshold shift is the vacuum step of a blank, which is the same stack with a layer of HfO₂, less this stack's.", "check_against_measurements": "This method missed its check: for six elements, differences between mean shifts were 0.32 V off, where 0.25 was allowed and predicting no change gives 0.44. That supports a large change's direction, and not its size. The other quantities are unchecked. No measured shift was compared for Nb.", "limits": "There is no silicon channel, gate metal or fixed charge, and the layer was put at the interface by hand. The potentials have no explicit long-range electrostatics. PET-MAD's energies favour large dipoles more than r²SCAN's do, so it probably exaggerates differences between layers. The slab's free faces can set its gap. The melt's height is fixed by an assumed volume for each oxide, which the added thickness mostly repeats.", "note": "This is one small glass. Its step scatters from glass to glass by 0.6 to 1.2 V, depending on the layer, so only the mean of many is a prediction. A state's shares are as the DFT code divides it among the atoms, and another division would give other shares.", "zero_of_the_shifts": "The blank only adds HfO₂ to HfO₂, which should shift nothing, yet its vacuum step lies 0.26 ± 0.05 V from that of the stack with no layer, for an unknown cause. So the zero of these shifts is unsure by about that much, and those from the blank were mostly more negative than the measured ones.", "threshold_shift_of_all_cells_V": {"mean": -0.548, "standard_error": 0.065, "cells": 128, "mean_from_the_stack_with_no_layer": -0.283}, "r2SCAN": {"vacuum_step_hafnia_less_silica_eV": -1.4, "slab_gap_eV": 3.803, "highest_filled_state_shares": {"O": 0.94, "Si": 0.0, "Hf": 0.04, "La": 0.01, "Nb": 0.01}, "lowest_empty_state_shares": {"O": 0.34, "Si": 0.0, "Hf": 0.04, "La": 0.16, "Nb": 0.46}, "threshold_shift_V": 0.309, "largest_force_left_eV_per_angstrom": 0.158, "dopants": {"La": {"effective_coordination_number": 5.97, "oxygen_bond_angstrom": 2.49, "share_of_its_oxygens_on_Si": 0.29, "share_of_its_oxygens_on_Hf": 0.77}, "Nb": {"effective_coordination_number": 4.7, "oxygen_bond_angstrom": 1.904, "share_of_its_oxygens_on_Si": 0.1, "share_of_its_oxygens_on_Hf": 0.6}}, "Si_O_Si_bridges": 43, "oxygens_on_one_Si": 10, "O_O_bonds": 0}, "structure_from_the_learned_potentials": {"cell_angstrom": [10.5, 10.5, 30.0], "elements": "O O O Si O O Si Si O O O O O O Si O O Si Si O O O Si O O Si Si Si Si O O O Si Si O O O O O O O O O Si O Si O O O O O O Si Si Si O Si O Si O Si O O Si O Si Si O O O O O O O Hf Hf O O O Hf O O O Hf O Hf Hf O O O O Hf O Hf O O Hf O Hf O Hf O O Hf O Hf O O O O O O Hf O O O O Hf Hf Hf O O O O O Hf O Hf O O O Hf Hf Hf O O Hf O Hf O O O O O O O O O O La O La O O La La O O Nb O O O La La O Nb", "tags": "0101010001001100011110011111000000101000011100110011001110000000111100112121111221111222211111112111122221221222211122112221111212112112212211211111111111111111111111", "positions_angstrom": [[1.491, 1.993, 8.944], [0.343, 3.866, 12.477], [9.067, 2.102, 5.438], [5.548, 6.538, 15.725], [9.126, 8.83, 7.595], [5.63, 2.632, 12.473], [10.117, 4.784, 8.319], [3.852, 3.66, 6.607], [1.049, 8.034, 7.662], [5.065, 8.477, 10.25], [8.272, 7.332, 5.595], [5.706, 0.946, 8.165], [7.421, 2.087, 9.917], [0.17, 10.229, 8.98], [5.2, 6.271, 7.221], [8.322, 10.027, 5.4], [3.523, 3.583, 8.167], [0.666, 0.95, 9.878], [7.155, 2.664, 13.006], [1.04, 6.144, 11.665], [8.389, 8.114, 14.248], [2.605, 4.09, 5.694], [10.39, 8.672, 8.598], [5.332, 0.26, 11.433], [9.221, 5.158, 15.016], [8.495, 2.184, 11.125], [6.128, 9.454, 10.934], [0.776, 4.652, 11.107], [1.323, 4.971, 6.069], [8.034, 4.657, 5.792], [4.728, 7.453, 6.215], [4.507, 6.543, 8.669], [7.152, 0.854, 8.916], [3.943, 8.838, 6.511], [2.581, 7.723, 10.25], [4.949, 4.838, 6.517], [10.136, 4.691, 9.93], [9.481, 3.463, 7.615], [6.614, 1.457, 5.719], [8.233, 0.871, 7.697], [0.058, 4.29, 5.329], [6.814, 8.615, 12.132], [1.592, 0.445, 11.067], [3.896, 7.898, 9.327], [1.112, 4.947, 7.697], [1.286, 8.006, 6.05], [9.929, 1.781, 10.572], [3.874, 2.215, 10.408], [4.82, 10.1, 6.084], [6.773, 6.34, 7.482], [2.117, 4.065, 10.442], [10.438, 7.882, 10.02], [9.26, 3.594, 5.998], [5.319, 1.043, 6.574], [2.764, 2.943, 9.452], [1.186, 8.556, 12.414], [4.551, 1.633, 11.76], [9.29, 6.03, 7.68], [9.034, 8.709, 5.971], [0.013, 8.662, 5.321], [8.076, 6.075, 6.598], [2.578, 8.879, 5.661], [1.52, 6.485, 5.572], [8.101, 0.973, 6.074], [7.209, 9.993, 9.823], [1.182, 7.651, 11.072], [6.87, 8.378, 13.754], [8.02, 1.275, 12.474], [3.565, 8.89, 8.09], [4.25, 2.17, 6.178], [6.51, 9.833, 14.413], [6.874, 6.184, 16.63], [6.904, 5.438, 23.972], [3.36, 9.282, 13.917], [4.192, 5.675, 24.072], [4.31, 9.674, 20.108], [5.12, 3.743, 20.589], [2.58, 10.19, 16.317], [6.406, 5.923, 19.352], [4.309, 1.772, 24.112], [8.216, 0.323, 24.114], [5.08, 2.831, 17.574], [4.808, 7.743, 19.76], [9.788, 9.06, 20.378], [0.29, 1.964, 21.922], [6.974, 7.365, 23.286], [1.41, 3.631, 22.503], [5.271, 7.388, 24.505], [10.49, 3.555, 24.091], [10.376, 7.189, 20.64], [0.803, 0.64, 17.836], [2.0, 10.406, 12.912], [3.227, 2.329, 15.541], [1.401, 1.791, 19.474], [8.243, 1.419, 21.849], [3.482, 5.14, 18.53], [9.567, 9.145, 23.907], [3.35, 9.645, 21.908], [5.202, 2.155, 19.514], [5.843, 0.513, 20.643], [8.633, 2.328, 20.149], [8.033, 8.123, 24.679], [8.319, 6.248, 22.141], [9.182, 5.175, 23.666], [5.699, 2.022, 22.679], [7.594, 0.009, 18.086], [2.723, 2.182, 23.03], [4.902, 5.462, 22.257], [7.203, 2.122, 18.756], [2.338, 5.088, 23.509], [2.987, 0.064, 24.271], [8.491, 9.079, 22.197], [6.394, 3.944, 22.524], [7.793, 4.027, 20.91], [2.685, 9.16, 18.963], [1.955, 3.498, 20.533], [10.266, 6.835, 24.152], [4.182, 9.002, 23.741], [6.226, 7.715, 18.218], [1.51, 1.523, 16.164], [4.64, 3.722, 24.586], [5.5, 0.083, 24.232], [8.027, 3.362, 23.57], [5.674, 9.858, 18.348], [2.575, 6.338, 21.01], [8.302, 6.085, 20.096], [9.322, 5.549, 18.454], [9.394, 1.867, 23.448], [4.492, 5.308, 15.624], [0.214, 0.417, 24.059], [3.44, 1.153, 19.634], [3.635, 3.899, 16.858], [6.836, 0.182, 22.606], [4.384, 5.744, 20.21], [1.571, 5.148, 14.952], [2.885, 7.415, 23.967], [1.696, 0.286, 22.538], [8.828, 0.266, 19.588], [1.302, 6.892, 22.76], [5.807, 8.836, 22.338], [0.882, 10.454, 20.613], [0.091, 5.14, 22.094], [0.844, 8.861, 22.875], [7.916, 8.032, 19.603], [8.088, 3.56, 11.953], [0.251, 8.831, 15.627], [10.377, 2.792, 15.583], [10.202, 2.921, 19.198], [7.7, 8.788, 17.07], [9.049, 10.333, 14.684], [1.695, 7.262, 17.121], [4.584, 0.274, 15.207], [7.261, 2.887, 14.568], [3.515, 1.268, 12.942], [7.98, 3.416, 16.633], [1.124, 5.412, 19.345], [8.196, 1.049, 16.515], [5.881, 7.154, 14.236], [0.137, 4.218, 14.383], [4.864, 7.733, 16.61], [10.277, 8.735, 18.404], [1.965, 2.97, 17.697], [2.276, 7.523, 14.882], [9.278, 7.196, 16.493], [0.84, 0.742, 14.261], [1.462, 9.107, 17.618]]}, "structure_after_r2SCAN": {"cell_angstrom": [10.5, 10.5, 30.0], "elements": "O O O Si O O Si Si O O O O O O Si O O Si Si O O O Si O O Si Si Si Si O O O Si Si O O O O O O O O O Si O Si O O O O O O Si Si Si O Si O Si O Si O O Si O Si Si O O O O O O O Hf Hf O O O Hf O O O Hf O Hf Hf O O O O Hf O Hf O O Hf O Hf O Hf O O Hf O Hf O O O O O O Hf O O O O Hf Hf Hf O O O O O Hf O Hf O O O Hf Hf Hf O O Hf O Hf O O O O O O O O O O La O La O O La La O O Nb O O O La La O Nb", "tags": "0101010001001100011110011111000000101000011100110011001110000000111100112121111221111222211111112111122221221222211122112221111212112112212211211111111111111111111111", "positions_angstrom": [[1.491, 1.993, 8.944], [0.298, 3.848, 12.434], [9.067, 2.102, 5.438], [5.406, 6.773, 15.392], [9.126, 8.83, 7.595], [5.605, 2.768, 12.301], [10.117, 4.784, 8.319], [3.852, 3.66, 6.607], [1.049, 8.034, 7.662], [4.992, 8.522, 10.264], [8.272, 7.332, 5.595], [5.706, 0.946, 8.165], [7.45, 2.073, 9.904], [0.147, 10.238, 8.945], [5.2, 6.271, 7.221], [8.322, 10.027, 5.4], [3.523, 3.583, 8.167], [0.671, 0.935, 9.858], [7.104, 2.979, 12.854], [1.035, 6.124, 11.671], [8.422, 8.34, 14.082], [2.605, 4.09, 5.694], [10.39, 8.672, 8.598], [5.492, 0.344, 11.299], [9.296, 5.397, 14.918], [8.526, 2.287, 11.09], [6.157, 9.469, 10.805], [0.78, 4.636, 11.096], [1.323, 4.971, 6.069], [8.034, 4.657, 5.792], [4.728, 7.453, 6.215], [4.507, 6.543, 8.669], [7.152, 0.854, 8.916], [3.943, 8.838, 6.511], [2.557, 7.662, 10.217], [4.949, 4.838, 6.517], [10.143, 4.686, 9.921], [9.481, 3.463, 7.615], [6.614, 1.457, 5.719], [8.233, 0.871, 7.697], [0.058, 4.29, 5.329], [6.951, 8.62, 11.906], [1.638, 0.354, 10.976], [3.873, 7.889, 9.322], [1.112, 4.947, 7.697], [1.286, 8.006, 6.05], [9.951, 1.763, 10.601], [3.868, 2.174, 10.348], [4.82, 10.1, 6.084], [6.773, 6.34, 7.482], [2.129, 4.058, 10.443], [10.432, 7.885, 10.02], [9.26, 3.594, 5.998], [5.319, 1.043, 6.574], [2.762, 2.935, 9.442], [1.208, 8.517, 12.402], [4.611, 1.637, 11.681], [9.29, 6.03, 7.68], [9.034, 8.709, 5.971], [0.013, 8.662, 5.321], [8.076, 6.075, 6.598], [2.578, 8.879, 5.661], [1.52, 6.485, 5.572], [8.101, 0.973, 6.074], [7.238, 9.932, 9.682], [1.173, 7.624, 11.062], [6.925, 8.509, 13.518], [8.026, 1.542, 12.524], [3.565, 8.89, 8.09], [4.25, 2.17, 6.178], [6.46, 9.955, 14.098], [6.62, 6.353, 16.399], [6.546, 5.746, 23.614], [3.349, 9.192, 13.867], [3.834, 5.983, 23.714], [3.993, 9.966, 19.755], [4.846, 4.041, 20.259], [2.444, 10.312, 16.108], [6.126, 6.198, 19.054], [3.95, 2.08, 23.753], [7.858, 0.631, 23.756], [4.991, 3.334, 17.266], [4.526, 8.036, 19.395], [9.508, 9.367, 20.098], [-0.158, 2.324, 21.52], [6.615, 7.673, 22.927], [1.051, 3.939, 22.144], [4.912, 7.696, 24.147], [10.131, 3.863, 23.733], [10.063, 7.479, 20.328], [0.572, 0.845, 17.476], [2.062, 10.38, 12.83], [3.271, 2.373, 15.376], [1.172, 2.1, 19.045], [7.859, 1.731, 21.513], [3.217, 5.392, 18.152], [9.208, 9.453, 23.549], [3.008, 9.976, 21.548], [4.951, 2.484, 19.147], [5.559, 0.784, 20.25], [8.467, 2.621, 19.866], [7.674, 8.431, 24.32], [7.961, 6.556, 21.783], [8.824, 5.483, 23.307], [5.341, 2.33, 22.32], [7.289, 0.293, 17.831], [2.364, 2.489, 22.672], [4.544, 5.77, 21.899], [6.966, 2.408, 18.537], [1.979, 5.395, 23.151], [2.628, 0.372, 23.913], [8.133, 9.386, 21.838], [6.036, 4.251, 22.165], [7.546, 4.317, 20.564], [2.376, 9.368, 18.67], [1.66, 3.766, 20.189], [9.907, 7.143, 23.793], [3.823, 9.31, 23.383], [6.001, 7.973, 17.938], [1.493, 1.615, 15.836], [4.281, 4.03, 24.228], [5.142, 0.39, 23.873], [7.669, 3.67, 23.212], [5.335, 10.155, 17.918], [2.257, 6.618, 20.626], [8.026, 6.342, 19.787], [8.996, 5.779, 18.129], [9.035, 2.175, 23.09], [4.219, 5.672, 15.242], [-0.144, 0.725, 23.701], [3.204, 1.437, 19.202], [3.374, 4.142, 16.441], [6.478, 0.49, 22.248], [4.069, 6.034, 19.84], [1.634, 4.932, 14.999], [2.527, 7.723, 23.609], [1.337, 0.593, 22.18], [8.592, 0.564, 19.283], [0.943, 7.2, 22.402], [5.448, 9.144, 21.98], [0.602, 10.786, 20.276], [-0.27, 5.438, 21.732], [0.485, 9.169, 22.516], [7.603, 8.318, 19.291], [8.068, 3.743, 11.73], [0.068, 9.188, 15.521], [10.206, 2.759, 15.317], [9.962, 3.195, 18.766], [7.442, 9.072, 16.797], [8.926, 10.667, 14.558], [1.295, 7.377, 16.884], [4.621, 0.111, 15.298], [7.164, 3.462, 14.35], [3.612, 1.178, 12.852], [7.513, 3.822, 16.551], [0.846, 5.696, 18.935], [7.678, 1.33, 16.22], [5.944, 7.266, 13.945], [0.063, 4.257, 14.321], [4.709, 8.034, 16.189], [9.978, 8.999, 18.152], [1.803, 3.162, 17.345], [2.29, 7.452, 14.753], [9.104, 7.459, 16.247], [0.839, 0.848, 13.999], [1.139, 9.329, 17.309]]}, "run_times": ["melt and quench of 2 cells with the learned potential PET-MAD, 64 runs (166 atoms): 2,450 to 6,468 s each on 4 vCPUs (AMD EPYC, Intel Xeon).", "r²SCAN relaxation, 128 runs (166 atoms): 124 to 1,191 s each on 16 vCPUs (AMD EPYC, Intel Xeon).", "HSE06 single point, 4 runs (166 atoms): 526 to 824 s each on 16 vCPUs (AMD EPYC, Intel Xeon)."]}